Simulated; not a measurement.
{"material": "amorphous Si₆₁Al₃₉ oxide", "family": "silicate glasses and oxynitrides", "design": {"base": "Al", "second": "Si", "second_percent": 61, "third": null, "third_percent": 0, "fourth": null, "fourth_percent": 0, "nitrogen": 0}, "nominal_atomic_percent": {"Al": 13.9, "O": 64.35, "Si": 21.75}, "method": "The learned potential PET-MAD-S 1.6 cooled 6 melts of about 101 atoms (starting temperature 3800 to 4500 K) at 83 to 99 K/ps, with its pressure corrected to DFT's, to 45% of their starting temperature, and then to 300 K in a few ps. r²SCAN+rVV10 then relaxed each glass's atoms and volume at 0 K. Springs kept the hot anions from pairing. So fast a quench leaves more disorder than a real glass has, and the composition may really crystallise or unmix. VASP then calculated the cells in r²SCAN+rVV10 at one k-point, without spin. A learned potential proposes how the ions follow a strain or a field, and directions in which it slides are pinned. That can leave one cell's modulus a fifth too high. The moduli are Voigt's averages, an upper bound. Neighbours are counted within 1.32 times the cation's usual distance to its three nearest anions, and their means are over the cations. The mean bond length averages each kind of bond's median. The formation energy is from the elements' crystals and molecules, with no correction. The electrons' responses are plain r²SCAN's. The spectrum is of independent electrons on a finer mesh, with the empty bands raised by HSE06's shift. Tauc's line is fitted where α is 30,000 to 200,000 per cm, and no gap is given where it ends well below the cells' lowest transitions. The index is at 633 nm, from ε∞ in a finite field, with that spectrum's dispersion.", "check_against_measurements": {"summary": "Against measurements on dense films and bulk glasses of oxides and oxynitrides, this method's mean error, and its root-mean-square error in a change, were: density 1% low and 5% (45 cases); Young's modulus 18% low and 21% (29 cases); index 1% high and 3% (34 cases); dielectric constant κ 3% low and 37% (76 cases); Tauc gap 13% low and 23% (31 cases, and 1 with no value). Over amorphous materials of all sorts, they were 1% high and 2% for 50 bond lengths, and 1% high and 13% for 53 coordination numbers. No formation energy or thermal conductivity was compared.", "properties": {"density": {"bar": "met", "least_change_taken_as_resolved": "12%"}, "Young's modulus": {"bar": "missed, with an error in a change of 21% (23% among films), against a bar of 11% and 64% for predicting no change", "least_change_taken_as_resolved": "26%"}, "refractive index": {"bar": "missed, with an error in a change of 4.1% among films, against a bar of 3.5% and 19% for predicting no change", "least_change_taken_as_resolved": "7%"}, "dielectric constant κ": {"bar": "missed, with an error in a change of 37% (45% among films), against a bar of 15% and 90% for predicting no change", "least_change_taken_as_resolved": "57%"}, "Tauc gap": {"bar": "missed, with an error in a change of 23%, against a bar of 9% and 39% for predicting no change", "least_change_taken_as_resolved": "26%"}, "mean bond length": {"bar": "missed, with an error in a change of 2.7% among films, against a bar of 2% and 22% for predicting no change", "least_change_taken_as_resolved": "4%"}, "mean coordination number": {"bar": "missed, with an error in a change of 13% (15% among films), against a bar of 10% and 69% for predicting no change", "least_change_taken_as_resolved": "17%"}}}, "density_g_per_cm3": {"mean": 2.39, "standard_error": 0.033, "cells": 6}, "youngs_modulus_gpa": {"mean": 77.888, "standard_error": 1.688, "cells": 6}, "refractive_index": {"mean": 1.515, "standard_error": 0.011, "cells": 4}, "static_dielectric_constant": {"mean": 5.025, "standard_error": 0.228, "cells": 4}, "tauc_gap_ev": {"mean": 6.426, "standard_error": 0.081, "cells": 4}, "mean_coordination": {"mean": 4.065, "standard_error": 0.019, "cells": 6}, "mean_bond_length_angstrom": {"mean": 1.681, "standard_error": 0.003, "cells": 6}, "formation_energy_ev_per_atom": {"mean": -3.0, "standard_error": 0.006, "cells": 6}, "neighbours": {"Al": {"O": {"number": 4.155, "median_distance_angstrom": 1.775}}, "O": {"Al": {"number": 0.895, "median_distance_angstrom": 1.775}, "Si": {"number": 1.356, "median_distance_angstrom": 1.618}}, "Si": {"O": {"number": 4.008, "median_distance_angstrom": 1.618}}}, "spectrum": {"note": "Near and below the gap it includes the defect states that so fast a quench leaves.", "photon_energy_ev": [5.4, 5.9, 6.4, 6.9, 7.4, 7.9, 8.4, 8.9, 9.4], "epsilon_2": [0.002, 0.007, 0.024, 0.062, 0.13, 0.261, 0.402, 0.566, 0.787]}, "notes_on_the_results": {"remarks": ["HSE06's highest filled and lowest empty levels at Γ, which may be a defect's, lie 5.91, 5.85, 5.40, 5.45 eV apart in the cells. It puts the six levels on each side of the gap 1.14 eV further apart, on average, than r²SCAN does.", "Tauc's line is fitted to the cells' mean r²SCAN spectrum of independent electrons, raised by that much, where α is 30,000 to 200,000 cm⁻¹. α first reaches 10,000 cm⁻¹ at 6.75 eV and 100,000 cm⁻¹ at 8.45 eV.", "The cells' own indices are 1.528, 1.497, 1.541, 1.497, and those cells' mean density is 2.409 g/cm³."]}, "run_times": ["melt and quench on the learned potential PET-MAD-S 1.6, 6 runs (101 atoms): 3,307 to 7,865 s each on 4 vCPUs (AMD EPYC, Intel Xeon).", "r²SCAN+rVV10 relaxation in VASP, 6 runs (101 atoms): 282 to 441 s each on 16 vCPUs (AMD EPYC).", "r²SCAN response to a field in VASP, 4 runs (101 atoms): 672 to 933 s each on 16 vCPUs (AMD EPYC, Intel Xeon).", "r²SCAN response to a field in VASP (again, by damped steps, as the Born charges had missed their sum rule), 3 runs (101 atoms): 926 to 2,044 s each on 16 vCPUs (AMD EPYC, Intel Xeon).", "r²SCAN+rVV10 force constants in VASP, 4 runs (101 atoms): 459 to 952 s each on 16 vCPUs (AMD EPYC).", "r²SCAN+rVV10 elastic constants in VASP, 6 runs (101 atoms): 678 to 1,161 s each on 16 vCPUs (AMD EPYC, Intel Xeon).", "HSE06 levels in VASP, 4 runs (101 atoms): 104 to 144 s each on 16 vCPUs (AMD EPYC, Intel Xeon).", "r²SCAN optical spectrum in VASP, 4 runs (101 atoms): 333 to 418 s each on 16 vCPUs (AMD EPYC, Intel Xeon)."]}